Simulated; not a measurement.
{"formula": "ScCoRuIn", "space_group": "F-43m", "property": "magnetic ground state among collinear orders", "method": {"name": "r²SCAN", "program": "dft", "known_error": "On metals of V to Ni other than oxides and halides in our tests, it told rightly whether a magnet has a net moment or is an antiferromagnet in 82 of 96, made strong magnets' net moments 14% too large on average, and gave moments to 13 of 22 that have no magnetic order. Its competing phases and elements may have used any of our builds. Put on one zero, their energies agreed within 0.13 meV per atom in nine of ten, but about one magnetic run in fifty ended in another state."}, "notes": ["The moments are spins alone, and a site's is that within a sphere whose radius is about 0.4 of its atom's shortest bond.", "r²SCAN puts the magnetic metals Cr, Fe and Co too low in energy beside many of their compounds, so one that has been made can seem unstable, most of all where that element is among its competing phases.", "Plain r²SCAN's moments in the antiferromagnetic metals that we tested were about right where the measured ones are large, but 1 to 2 μB too high where those are about 2 μB or less. Plain r²SCAN also gives moments, small or large, to many metals that have no magnetic order."], "caution": "Some of these results are doubtful; see the notes after them.", "structure": {"cell": {"a": 6.352}, "sites": [["Sc", "4a", 0, 0, 0], ["Co", "4c", 0.25, 0.25, 0.25], ["Ru", "4d", 0.75, 0.75, 0.75], ["In", "4b", 0.5, 0.5, 0.5]], "relaxed_in": "r²SCAN", "starting_structure": "a calculated one from the Open Quantum Materials Database"}, "values": {"magnetic_order": "antiferromagnetic", "kind_of_order_is_decided_in_this_method": true, "net_moment_μB_per_formula_unit": 0.0, "site_moments_μB": {"Sc": [0.08, -0.08], "Co": [1.39, -1.39], "Ru": [0.06, -0.06]}, "list_of_orders": [{"order": "the ground state's order (spins opposed in half of the Co–Co pairs at 4.48 Å and all at 6.34 Å)", "energy_meV_per_magnetic_atom": -121}, {"order": "spins opposed in 2/3 of the Co–Co pairs at 4.48 Å and 1/3 at 6.34 Å", "energy_meV_per_magnetic_atom": -24}, {"order": "parallel spins", "energy_meV_per_magnetic_atom": 0}, {"order": "spins opposed in 2/3 of the Co–Co pairs at 4.48 Å and none at 6.34 Å (0.9 μB on Co)", "energy_meV_per_magnetic_atom": 32}]}, "ground_state": {"method": "r²SCAN", "program": "dft", "energy_above_hull_meV_per_atom": 119}, "notes_on_the_results": {"notes": ["By their coarse meshes of k-points, the list's energies can be several meV off.", "Spins are opposed in half of the Co–Co pairs at 4.49 Å and in all at 6.35 Å. The spins form alternating (111) layers, 3.7 Å apart.", "This is the lowest state found from five collinear starts. The list's distances and energies, per Co, are from rougher runs with fewer k-points, on the structure relaxed from parallel spins. With the two compared states relaxed and with the full k-points, this state lies 123 meV per Co below parallel spins. The list leaves out the state without moments, which lies at +45.", "In its magnetic order, a distortion strains the crystal by up to 0.2%, which is averaged out in the structure that is given."]}}